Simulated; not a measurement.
{"formula": "Sc11Mg9Ag4", "space_group": "Cmmm", "property": "Bader charges", "method": {"name": "r²SCAN, with Bader's analysis of the density", "program": "our DFT code", "known_error": "In our tests on over 100 crystals, our DFT code's and VASP's mean charges of an element differed by 0.01 e in the median, and by about 0.3 e at most, in perchlorates, where our DFT code's match a calculation with all the electrons."}, "notes": ["Sites are numbered by element in the order of the structure's list, and are given only where an element's atoms differ by 0.05 e or more.", "A Bader charge is not an oxidation state: in a salt it's usually smaller, and in an alloy it also counts how the atoms share the space.", "Our own script averages the atoms' charges, and gives any maximum of the density on a bond between two like atoms of a non-metal or metalloid to those atoms.", "Electrons between the atoms, as in an electride, count as an atom's unless the density has a maximum there."], "caution": "Some of these results are doubtful; see the notes after them.", "values": {"mean_charges_e": {"Sc": 1.12, "Mg": null, "Ag": -2.72}, "charges_of_unlike_sites_e": {"Sc1": 0.8, "Sc2": 1.39, "Sc3": 0.9, "Sc4": 1.39, "Sc5": 1.05}, "mean_basin_volumes_Å3": {"Sc": 16.4, "Mg": 21.0, "Ag": 38.6}, "electrons_outside_the_atoms_per_formula_unit": null}, "structure": {"cell": {"a": 14.313, "b": 21.677, "c": 3.449}, "sites": [["Sc", "2a", 0, 0, 0], ["Sc", "4g", 0.2938, 0, 0], ["Sc", "4i", 0, 0.1566, 0], ["Sc", "4i", 0, 0.3644, 0], ["Sc", "8p", 0.2409, 0.1727, 0], ["Mg", "2c", 0.5, 0, 0.5], ["Mg", "8q", 0.1078, 0.2588, 0.5], ["Mg", "8q", 0.1398, 0.0741, 0.5], ["Ag", "8q", 0.1494, 0.4008, 0.5]], "relaxed_in": "r²SCAN", "starting_structure": "a calculated one from the Alexandria database"}, "ground_state": {"method": "r²SCAN", "program": "our DFT code", "energy_above_hull_meV_per_atom": 0, "magnetic_order": "antiferromagnetic", "kind_of_order_is_decided_in_this_method": false}, "notes_on_the_results": {"notes": ["The density has maxima away from the nuclei, whose 1.18 electrons per formula unit belong to no atom.", "Some are so faint that a small change of the density could remove them. Mg has −0.03 e with them and about −0.16 without, so its charge is not settled.", "The basins leave out 2% of the cell, where the density is under 0.001 electrons per bohr³ or belongs to no atom.", "The remaining notes are on the crystal's structure and ground state.", "The magnetic order is undecided, since the lowest states are too close to rank with confidence. DFT often gives a metal weak moments that the real one lacks, so this one's may not be real."]}, "run_times": {"this_property": ["Our DFT code, r²SCAN single point with Bader charges (48 atoms, 96 k-points, spin-polarised): 6.2 min on 16 vCPUs (AMD EPYC)."]}}